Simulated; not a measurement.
{"material": "amorphous Mg₀.₇Hf₀.₃O₀.₉₅N₀.₂₄ on Si", "family": "amorphous insulators on silicon, germanium and other cubic channels", "design": {"channel": "Si", "host": "Mg", "guest": "Hf", "share": 0.3, "nitrogen": 0.2}, "what": "one cell of amorphous Mg₀.₇Hf₀.₃O₀.₉₅N₀.₂₄", "formula": "Hf17Mg40N14O53", "method": "Quenched from the melt with the learned potential PET-MAD, which also gave the vibrations, and relaxed with its cell in r²SCAN (our DFT code). The gap with vibrations is from one snapshot, so its difference from the gap at rest is noisy. A gap is at Γ. It passes over one filled level for every 20 anions, and up to as many empty ones that are spread over fewer than ten atoms. The optical permittivity is from r²SCAN in VASP.", "check_against_measurements": {"summary": "This method failed its check, against internal photoemission from one group on 12 channels and photoemission from seven groups on silicon. Between channels, a change in the insulator's conduction edge over the channel's valence edge was 0.68 eV off (root mean square), where 0.5 was allowed and predicting no change gives 0.70. A change of insulator was 0.69 eV off for electrons, against 0.64, and 0.87 for holes, against 0.92. Without silica, both were about twice as far off as predicting no change. Against internal photoemission, the conduction edges of insulators other than silica lay 0.5 eV too low on silicon, on average, and 0.5 eV too high on germanium. Barriers for holes were 0.7 eV too high on average, and Al₂O₃'s and HfO₂'s on silicon 0.9 to 2.3 eV too high. Nine of the alloy channels weren't compared, SiGe among them. The channel's gap, which the barrier for electrons subtracts, is unchecked, as are the density, the permittivity and the bonds.", "properties": {}}, "caveats": ["By our own rule, a cell is partly crystallised if its cations' strongest Bragg peak is over half a perfect crystal's. Glassy ones have 0.15 to 0.4 of it, and some lie between.", "The hybrid's gaps of these glasses can miss those of real films by about 2 eV either way. Silica's is 9.9 eV against a measured 8.9 (Afanas'ev and Stesmans, 2000)."], "quench_ps": 14.7, "partly_crystallised": false, "density_g_cm3": 5.53, "optical_permittivity_zz": 3.742, "gap_ev": {"r2scan": 3.082, "hse06": 3.837, "dielectric_dependent_pbe0": 4.7, "dielectric_dependent_pbe0_with_vibrations": 4.666}, "cations": {"Hf": {"anions_around": 5.882, "median_bond_angstrom": 2.095}, "Mg": {"anions_around": 4.475, "median_bond_angstrom": 2.05}}, "largest_force_left_ev_angstrom": 0.031, "structure_from_learned_potential": {"lattice_angstrom": [[11.478, 0.0, 0.0], [0.0, 11.478, 0.0], [0.0, 0.0, 11.478]], "sites_fractional": [["O", 0.2933, 0.5725, 0.1995], ["Mg", 0.016, 0.3475, 0.4567], ["N", 0.7739, 0.6755, 0.551], ["Mg", 0.3233, 0.8907, 0.7491], ["Mg", 0.1529, 0.5942, 0.0925], ["Mg", 0.2907, 0.2595, 0.3659], ["Hf", 0.4973, 0.1457, 0.562], ["O", 0.6568, 0.4137, 0.5972], ["O", 0.2601, 0.9901, 0.0622], ["O", 0.8477, 0.3424, 0.6724], ["Mg", 0.1501, 0.7396, 0.5753], ["Mg", 0.5176, 0.2325, 0.2779], ["Mg", 0.5426, 0.8866, 0.6327], ["Mg", 0.6554, 0.5769, 0.638], ["O", 0.5705, 0.0114, 0.4612], ["O", 0.1531, 0.6673, 0.9422], ["Hf", 0.3707, 0.4347, 0.1168], ["Mg", 0.2655, 0.3009, 0.6538], ["Hf", 0.0866, 0.6191, 0.3421], ["O", 0.0029, 0.3233, 0.8466], ["O", 0.732, 0.5877, 0.3008], ["Mg", 0.3864, 0.6919, 0.5367], ["Hf", 0.9862, 0.8435, 0.2097], ["Mg", 0.7094, 0.8586, 0.1502], ["Hf", 0.9668, 0.0966, 0.1414], ["Mg", 0.3318, 0.51, 0.3628], ["Mg", 0.6617, 0.4074, 0.0535], ["Mg", 0.9749, 0.2243, 0.6922], ["O", 0.0197, 0.5216, 0.4721], ["O", 0.1421, 0.3379, 0.3318], ["Mg", 0.4225, 0.3945, 0.842], ["O", 0.1929, 0.4203, 0.0583], ["Hf", 0.6486, 0.0966, 0.0666], ["O", 0.3946, 0.3687, 0.2712], ["O", 0.5338, 0.2791, 0.4478], ["O", 0.8234, 0.1559, 0.0535], ["O", 0.3349, 0.1425, 0.4882], ["Hf", 0.0449, 0.7048, 0.8008], ["N", 0.8561, 0.9774, 0.4789], ["N", 0.0652, 0.9985, 0.273], ["N", 0.4602, 0.2816, 0.697], ["O", 0.5309, 0.5106, 0.1167], ["Mg", 0.507, 0.6569, 0.8016], ["Mg", 0.899, 0.8046, 0.494], ["Mg", 0.9942, 0.4491, 0.7152], ["Mg", 0.7803, 0.5123, 0.8586], ["O", 0.4373, 0.0225, 0.6788], ["Mg", 0.423, 0.1348, 0.8056], ["O", 0.837, 0.3921, 0.3968], ["O", 0.9212, 0.5801, 0.7929], ["O", 0.9316, 0.2068, 0.5183], ["O", 0.488, 0.7301, 0.2565], ["O", 0.4141, 0.5594, 0.9115], ["O", 0.0083, 0.9612, 0.0285], ["Mg", 0.3102, 0.7442, 0.2347], ["Mg", 0.8778, 0.2929, 0.969], ["O", 0.6324, 0.2634, 0.1522], ["Mg", 0.8502, 0.5571, 0.4422], ["Hf", 0.8025, 0.7523, 0.7145], ["Mg", 0.2555, 0.5703, 0.8367], ["O", 0.3103, 0.3996, 0.5101], ["O", 0.6846, 0.8391, 0.3278], ["O", 0.8835, 0.7964, 0.8715], ["O", 0.4967, 0.5404, 0.4212], ["Mg", 0.0548, 0.9534, 0.6929], ["O", 0.2894, 0.8365, 0.5936], ["Hf", 0.5033, 0.8841, 0.3397], ["O", 0.5999, 0.7862, 0.0189], ["O", 0.4093, 0.3112, 0.9973], ["O", 0.4745, 0.572, 0.6531], ["N", 0.9863, 0.7963, 0.6504], ["O", 0.7263, 0.9662, 0.9752], ["O", 0.5205, 0.7877, 0.4948], ["Mg", 0.4803, 0.665, 0.047], ["O", 0.6814, 0.1638, 0.6284], ["N", 0.1536, 0.6098, 0.6999], ["O", 0.863, 0.3863, 0.1282], ["Mg", 0.8818, 0.9643, 0.9072], ["Hf", 0.3551, 0.1398, 0.0386], ["O", 0.1383, 0.7601, 0.1733], ["O", 0.9324, 0.0613, 0.7582], ["Hf", 0.7651, 0.2879, 0.5144], ["O", 0.8492, 0.7504, 0.1195], ["O", 0.3574, 0.7778, 0.0666], ["N", 0.0239, 0.5337, 0.1954], ["O", 0.7262, 0.183, 0.3677], ["Mg", 0.1406, 0.0345, 0.939], ["Mg", 0.5631, 0.5722, 0.2698], ["Hf", 0.0484, 0.3517, 0.1851], ["O", 0.836, 0.9762, 0.215], ["Mg", 0.2736, 0.9777, 0.4975], ["Hf", 0.1598, 0.3054, 0.9209], ["Hf", 0.9975, 0.0685, 0.4277], ["Hf", 0.4833, 0.4201, 0.5517], ["O", 0.701, 0.9018, 0.7121], ["N", 0.0702, 0.2182, 0.0592], ["N", 0.4985, 0.0658, 0.9625], ["Mg", 0.6812, 0.3011, 0.7408], ["Hf", 0.8502, 0.5769, 0.171], ["O", 0.1652, 0.8957, 0.8317], ["N", 0.5779, 0.9967, 0.1985], ["Mg", 0.6604, 0.7084, 0.4265], ["N", 0.9597, 0.737, 0.3473], ["N", 0.2371, 0.6422, 0.4382], ["Mg", 0.6056, 0.899, 0.8706], ["Mg", 0.7959, 0.0311, 0.6451], ["O", 0.4736, 0.8204, 0.7856], ["Hf", 0.7317, 0.009, 0.3583], ["Mg", 0.1758, 0.5039, 0.5604], ["O", 0.2559, 0.4009, 0.8048], ["O", 0.1138, 0.0233, 0.5456], ["Mg", 0.755, 0.7198, 0.9653], ["Mg", 0.792, 0.2863, 0.2494], ["O", 0.3454, 0.1558, 0.2189], ["O", 0.7588, 0.5577, 0.024], ["Mg", 0.2378, 0.0123, 0.2317], ["Mg", 0.2074, 0.8219, 0.0069], ["Mg", 0.4675, 0.9038, 0.0671], ["O", 0.7208, 0.3536, 0.8981], ["N", 0.6837, 0.6472, 0.7978], ["O", 0.3281, 0.9092, 0.3339], ["O", 0.9536, 0.2158, 0.2762], ["O", 0.0993, 0.3426, 0.6182], ["N", 0.2552, 0.1595, 0.8817]]}, "structure_after_r2scan": {"lattice_angstrom": [[11.38, 0.043, 0.028], [0.043, 11.679, -0.031], [0.028, -0.031, 11.412]], "sites_fractional": [["O", 0.2928, 0.5742, 0.1981], ["Mg", 0.0132, 0.347, 0.4558], ["N", 0.7744, 0.6761, 0.5509], ["Mg", 0.3235, 0.892, 0.7472], ["Mg", 0.1515, 0.5951, 0.0909], ["Mg", 0.2891, 0.2622, 0.3642], ["Hf", 0.4974, 0.1456, 0.559], ["O", 0.6577, 0.4169, 0.5975], ["O", 0.2688, 0.9915, 0.061], ["O", 0.8453, 0.3385, 0.6733], ["Mg", 0.1543, 0.7391, 0.5756], ["Mg", 0.5152, 0.2362, 0.2773], ["Mg", 0.5399, 0.8878, 0.6299], ["Mg", 0.653, 0.5792, 0.6367], ["O", 0.5698, 0.0086, 0.4614], ["O", 0.1536, 0.6697, 0.9414], ["Hf", 0.3713, 0.4391, 0.1137], ["Mg", 0.2637, 0.3034, 0.6563], ["Hf", 0.0852, 0.6185, 0.3411], ["O", 0.0018, 0.3164, 0.8471], ["O", 0.7317, 0.5874, 0.303], ["Mg", 0.39, 0.6879, 0.5309], ["Hf", 0.9852, 0.8447, 0.2114], ["Mg", 0.7097, 0.863, 0.145], ["Hf", 0.9711, 0.0971, 0.1421], ["Mg", 0.3288, 0.5065, 0.3624], ["Mg", 0.6643, 0.4071, 0.0573], ["Mg", 0.9726, 0.2199, 0.6927], ["O", 0.0172, 0.5204, 0.4699], ["O", 0.1418, 0.3455, 0.331], ["Mg", 0.4225, 0.3943, 0.8432], ["O", 0.1906, 0.422, 0.0574], ["Hf", 0.6495, 0.0957, 0.0678], ["O", 0.3941, 0.3701, 0.268], ["O", 0.5394, 0.2804, 0.4496], ["O", 0.8256, 0.1565, 0.0545], ["O", 0.3363, 0.1427, 0.4826], ["Hf", 0.0434, 0.698, 0.7998], ["N", 0.8578, 0.9762, 0.4809], ["N", 0.0669, 0.9984, 0.2745], ["N", 0.4601, 0.283, 0.6957], ["O", 0.5333, 0.5109, 0.1196], ["Mg", 0.5055, 0.6594, 0.8065], ["Mg", 0.9012, 0.8039, 0.4946], ["Mg", 0.9901, 0.44, 0.7181], ["Mg", 0.7771, 0.5119, 0.8583], ["O", 0.4358, 0.0249, 0.6764], ["Mg", 0.4238, 0.1374, 0.8033], ["O", 0.8345, 0.3893, 0.3971], ["O", 0.9248, 0.5716, 0.7987], ["O", 0.9307, 0.2061, 0.518], ["O", 0.4905, 0.727, 0.2555], ["O", 0.4139, 0.5578, 0.9176], ["O", 0.0142, 0.9622, 0.0284], ["Mg", 0.3077, 0.7438, 0.2378], ["Mg", 0.8736, 0.2918, 0.9686], ["O", 0.6321, 0.262, 0.1521], ["Mg", 0.8465, 0.5524, 0.4449], ["Hf", 0.7994, 0.7551, 0.713], ["Mg", 0.2563, 0.5688, 0.837], ["O", 0.3086, 0.3986, 0.5105], ["O", 0.6881, 0.8407, 0.3247], ["O", 0.883, 0.7936, 0.8707], ["O", 0.491, 0.5403, 0.4245], ["Mg", 0.0548, 0.9497, 0.6942], ["O", 0.2925, 0.8369, 0.5908], ["Hf", 0.505, 0.8816, 0.3362], ["O", 0.599, 0.7889, 0.0171], ["O", 0.4079, 0.3118, 0.998], ["O", 0.4725, 0.5697, 0.6574], ["N", 0.9874, 0.7947, 0.6511], ["O", 0.7289, 0.9662, 0.9766], ["O", 0.5232, 0.7866, 0.4927], ["Mg", 0.4822, 0.6695, 0.0588], ["O", 0.6808, 0.1633, 0.6291], ["N", 0.1575, 0.6103, 0.6984], ["O", 0.861, 0.3861, 0.1276], ["Mg", 0.8859, 0.9598, 0.9085], ["Hf", 0.357, 0.1436, 0.0382], ["O", 0.1358, 0.7595, 0.1729], ["O", 0.9315, 0.0583, 0.7588], ["Hf", 0.7614, 0.2866, 0.5136], ["O", 0.8484, 0.7509, 0.1196], ["O", 0.3556, 0.7796, 0.0697], ["N", 0.0213, 0.5339, 0.1941], ["O", 0.7287, 0.1787, 0.3659], ["Mg", 0.1463, 0.0349, 0.9372], ["Mg", 0.5617, 0.57, 0.2746], ["Hf", 0.0481, 0.3537, 0.1834], ["O", 0.8365, 0.9782, 0.2135], ["Mg", 0.2758, 0.9779, 0.4972], ["Hf", 0.1596, 0.3034, 0.9221], ["Hf", 0.9983, 0.0686, 0.4305], ["Hf", 0.4817, 0.4199, 0.555], ["O", 0.6989, 0.9023, 0.7112], ["N", 0.0774, 0.2172, 0.063], ["N", 0.5016, 0.0688, 0.9594], ["Mg", 0.6783, 0.3024, 0.7405], ["Hf", 0.8488, 0.5806, 0.1698], ["O", 0.1681, 0.8989, 0.831], ["N", 0.5748, 0.9949, 0.1968], ["Mg", 0.6657, 0.712, 0.4222], ["N", 0.961, 0.7379, 0.3469], ["N", 0.2366, 0.6416, 0.4363], ["Mg", 0.6047, 0.9026, 0.8713], ["Mg", 0.794, 0.0311, 0.6474], ["O", 0.4734, 0.8222, 0.7859], ["Hf", 0.7323, 0.0077, 0.3599], ["Mg", 0.1728, 0.5037, 0.5599], ["O", 0.2547, 0.4016, 0.8065], ["O", 0.1147, 0.024, 0.5482], ["Mg", 0.7532, 0.7177, 0.9639], ["Mg", 0.7937, 0.2827, 0.2483], ["O", 0.3452, 0.1582, 0.219], ["O", 0.7578, 0.5585, 0.0237], ["Mg", 0.2419, 0.0144, 0.232], ["Mg", 0.2043, 0.8224, 0.0081], ["Mg", 0.459, 0.9085, 0.0633], ["O", 0.7178, 0.3553, 0.8983], ["N", 0.6841, 0.6485, 0.7975], ["O", 0.3288, 0.9076, 0.3329], ["O", 0.9577, 0.2173, 0.2757], ["O", 0.0972, 0.3423, 0.6176], ["N", 0.2567, 0.1606, 0.8791]]}, "run_times": ["r²SCAN and HSE06 on the channel's crystal in our DFT code (8 atoms): 26 s on 16 vCPUs (Intel Xeon).", "melt, quench and vibrations of the glass with PET-MAD, 6 runs (124 atoms): 1,098 to 3,305 s each on 4 vCPUs (AMD EPYC, Intel Xeon).", "r²SCAN relaxation of the glass in our DFT code, 6 runs (124 atoms): 151 to 532 s each on 16 vCPUs (AMD EPYC, Intel Xeon).", "levels of the glass in our DFT code, once with HSE06 and twice with dielectric-dependent PBE0, 6 runs (124 atoms): 414 to 1,135 s each on 16 vCPUs (AMD EPYC, Intel Xeon).", "melt and quench of the insulator on the channel with PET-MAD, 10 runs (240 atoms): 863 to 1,317 s each on 16 vCPUs (AMD EPYC, Intel Xeon).", "r²SCAN relaxation of the stack in our DFT code, 10 runs (240 atoms): 145 to 435 s each on 16 vCPUs (AMD EPYC, Intel Xeon)."]}